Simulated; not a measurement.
{"formula": "TcH2Br6", "space_group": "C2/c", "property": "magnetic ground state among collinear orders", "method": {"name": "r²SCAN+rVV10", "program": "dft", "known_error": "On insulators without a U in our tests, it told rightly whether a magnet has a net moment or is an antiferromagnet in 124 of 135, missed measured ordered moments by 0.4 μB on average, and gave an order to 9 of 22 that really have none. Its competing phases and elements may have used any of our builds. Put on one zero, their energies agreed within 0.13 meV per atom in nine of ten, but about one magnetic run in fifty ended in another state."}, "notes": ["The moments are spins alone, and a site's is that within a sphere whose radius is about 0.4 of its atom's shortest bond. That holds only a third to three quarters of a 4d or 5d ion's spin.", "A label such as Br2 counts that element's sites, in the structure's order.", "Without a U, the gap in r²SCAN+rVV10 of a compound with moments on an open d shell can be several times too narrow."], "caution": "Some of these results are doubtful; see the notes after them.", "values": {"magnetic_order": "antiferromagnetic", "kind_of_order_is_decided_in_this_method": true, "net_moment_μB_per_formula_unit": 0.0, "site_moments_μB": {"Tc": [1.99, -1.99], "Br2": [0.11, -0.11]}, "list_of_orders": [{"order": "the ground state's order (spins opposed in half of the Tc–Tc pairs at 3.81 Å and all at 7.74 Å)", "energy_meV_per_magnetic_atom": -3.3}, {"order": "spins opposed in half of the Tc–Tc pairs at 3.81 Å and half at 7.74 Å", "energy_meV_per_magnetic_atom": -3.2}, {"order": "spins opposed in half of the Tc–Tc pairs at 3.81 Å and none at 7.74 Å", "energy_meV_per_magnetic_atom": -2.3}, {"order": "spins opposed in none of the Tc–Tc pairs at 3.81 Å and all at 7.74 Å", "energy_meV_per_magnetic_atom": -0.8}, {"order": "parallel spins", "energy_meV_per_magnetic_atom": 0}, {"order": "spins opposed in all of the Tc–Tc pairs at 3.81 Å and all at 7.74 Å", "energy_meV_per_magnetic_atom": 6.2}]}, "structure": {"cell": {"a": 13.006, "b": 11.528, "c": 6.305, "beta": 97.81}, "sites": [["Tc", "4e", 0, 0.093, 0.25], ["H", "8f", 0.1251, 0.4774, 0.8021], ["Br", "8f", 0.1111, 0.0738, 0.6103], ["Br", "8f", 0.1165, 0.2351, 0.1337], ["Br", "8f", 0.1277, 0.406, 0.6141]], "relaxed_in": "r²SCAN+rVV10", "starting_structure": "a calculated one from the Alexandria database"}, "ground_state": {"method": "r²SCAN+rVV10", "program": "dft", "energy_above_hull_meV_per_atom": 15}, "notes_on_the_results": {"notes": ["By their coarse meshes of k-points, the list's energies can be several meV off.", "Spins are opposed in half of the Tc–Tc pairs at 3.81 Å. The spins form (1 1 −1) layers 1.7 to 3.6 Å apart, two up and two down.", "This is the lowest state found from 15 collinear starts. The list's distances and energies, per Tc, are from rougher runs with fewer k-points, on the structure relaxed from parallel spins. With the two compared states relaxed and with the full k-points, this state lies 4.1 meV per Tc below parallel spins. The list leaves out further states, from −0.5 up."]}}